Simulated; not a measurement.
{"formula": "BaAuInAl2", "space_group": "I4mm", "property": "plasma frequency and Fermi velocity", "method": {"name": "r²SCAN", "program": "The DFT code and BoltzTraP2 26.3.1", "known_error": "In our tests on 28 metals, its plasma frequencies missed the measured ones by 13% in the median and were mostly too high, most of all in the magnets Fe and FeSn, at 1.7 and 2.6 times the measured."}, "notes": ["BoltzTraP2 interpolated the bands from 153 irreducible k-points. The sums over the Fermi surface are at 300 K, without spin–orbit coupling. The plasma frequency is Drude's, unscreened. All electrons are taken to have one mean free path λ, which isn't calculated. Correlations that make electrons heavier are left out."], "structure": {"cell": {"a": 4.566, "c": 11.759}, "sites": [["Ba", "2a", 0, 0, 0], ["Au", "2a", 0, 0, 0.3652], ["In", "2a", 0, 0, 0.6128], ["Al", "4b", 0, 0.5, 0.2585]], "relaxed_in": "r²SCAN", "starting_structure": "a calculated one from the Open Quantum Materials Database"}, "values": {"plasma_frequency_eV": 5.03, "rms_fermi_velocity_1e5_m_per_s": 7.94, "resistivity_times_mean_free_path_1e-16_ohm_m2": 15.7, "lowest_plasma_frequency_eV": 4.27, "highest_plasma_frequency_eV": 5.37, "resistivity_times_mean_free_path_along_best_axis_1e-16_ohm_m2": 13.5, "resistivity_times_mean_free_path_along_worst_axis_1e-16_ohm_m2": 23.1}, "ground_state": {"method": "r²SCAN", "program": "dft", "energy_above_hull_meV_per_atom": 41, "magnetic_order": "none"}, "notes_on_the_results": {"notes": ["The plasma frequency is 5.37 eV in the ab plane and 4.27 along c, with a root mean square of 5.03. On their own k-mesh, these sums have 0.38 states per eV and atom at the Fermi level.", "The resistivity times λ is 13.5 × 10⁻¹⁶ Ω m² in the ab plane and 23.1 along c, with a harmonic mean of 15.7."]}, "run_times": {"this_property": ["r²SCAN single point with band energies, 3 runs (5 atoms, 400 k-points): from 22 s (bands at 65 k-points) to 53 s (bands at 320 k-points) on 4 vCPUs, summing to 97 s.", "BoltzTraP2, band interpolation and Boltzmann transport, 2 runs (5 atoms, 3 bands): 7 s (65 irreducible k-points) and 7 s (153 irreducible k-points) on 4 vCPUs (AMD EPYC).", "Together these used 7.4 vCPU-minutes."]}}